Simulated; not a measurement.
{"formula": "C9H16BNS", "space_group": "Cc", "property": "effective masses", "method": {"name": "r²SCAN+rVV10 without spin–orbit coupling or phonons, as the bare bands' conductivity masses, averaged over each edge's carriers at 300 K", "program": "The DFT code and BoltzTraP2 26.3.1"}, "notes": ["A carrier's mass is the harmonic mean over directions.", "The distance to the next band is the least at one k-point, among the states within 0.1 eV of the edge.", "A density-of-states mass gives the effective density of states at 300 K, and can lie under the conductivity mass where a band isn't parabolic.", "Values are capped at 50 mₑ. A heavier mass is only rough, and the interpolation's noise can make it far too light.", "Coordinates of k are in the reciprocal axes of the conventional cell.", "The remaining notes are on the crystal's structure and ground state.", "In a crystal of molecules, the gap in r²SCAN+rVV10 was typically 35 to 45% narrower than by G₀W₀ in our tests."], "values": {"electron_mass_mₑ": 5.4, "electron_masses_by_direction_mₑ": {"at 3° from the normal to the ab plane": 2.3, "at 3° from a": 8.7, "along b": "over 50"}, "electron_density_of_states_mass_mₑ": 6.0, "effective_density_of_conduction_states_at_300_K_per_cm3": 3.7e+20, "conduction_bottom_at": "zone-boundary point k = (0.5, 0.5, 0)", "distance_to_the_next_conduction_band_eV": 0.18, "hole_mass_mₑ": 20, "hole_masses_by_direction_mₑ": {"at 7° from c": 8.4, "along b": "over 50", "at 7° from the normal to the bc plane": "over 50"}, "hole_density_of_states_mass_mₑ": 10, "effective_density_of_valence_states_at_300_K_per_cm3": 8.2e+20, "valence_top_at": "zone-boundary point k = (0, 1, 0)", "distance_to_the_next_valence_band_eV": 0.0}, "structure": {"cell": {"a": 5.863, "b": 26.057, "c": 7.153, "beta": 112.7}, "sites": [["C", "4a", 0, 0.0164, 0], ["C", "4a", 0.0288, 0.0976, 0.846], ["C", "4a", 0.0537, 0.3303, 0.6455], ["C", "4a", 0.141, 0.0556, 0.9672], ["C", "4a", 0.1302, 0.4388, 0.2903], ["C", "4a", 0.2433, 0.4806, 0.4104], ["C", "4a", 0.2709, 0.399, 0.2567], ["C", "4a", 0.4149, 0.3813, 0.8284], ["C", "4a", 0.4599, 0.2937, 0.7352], ["H", "4a", 0.021, 0.1957, 0.6334], ["H", "4a", 0.0616, 0.3438, 0.5037], ["H", "4a", 0.0874, 0.016, 0.5954], ["H", "4a", 0.1038, 0.12, 0.4406], ["H", "4a", 0.1399, 0.1281, 0.8213], ["H", "4a", 0.1488, 0.2063, 0.3476], ["H", "4a", 0.1306, 0.4893, 0.9353], ["H", "4a", 0.2051, 0.2658, 0.9759], ["H", "4a", 0.3414, 0.0537, 0.0369], ["H", "4a", 0.3032, 0.4068, 0.8791], ["H", "4a", 0.383, 0.2552, 0.7201], ["H", "4a", 0.414, 0.3946, 0.6837], ["H", "4a", 0.4562, 0.3069, 0.589], ["H", "4a", 0.4419, 0.144, 0.1952], ["H", "4a", 0.4302, 0.0636, 0.7209], ["H", "4a", 0.4766, 0.2082, 0.1254], ["B", "4a", 0.3083, 0.3069, 0.016], ["N", "4a", 0.3079, 0.3289, 0.8041], ["S", "4a", 0.1051, 0.3462, 0.1145]], "relaxed_in": "r²SCAN+rVV10", "starting_structure": "a measured one from the Crystallography Open Database"}, "ground_state": {"method": "r²SCAN+rVV10", "program": "dft", "energy_above_hull_meV_per_atom": 165, "magnetic_order": "none"}, "notes_on_the_results": {"notes": ["Electrons, whose edge lies at the zone-boundary point k = (0.5, 0.5, 0): 2.28 mₑ at 3° from the normal to the ab plane, 8.68 at 3° from a and 890 along b, with a harmonic mean of 5.41. Their density-of-states mass, with all bands and valleys, is 5.98 mₑ. At the edge's own wavevector, the next band lies 0.27 eV higher. Among the states within 0.1 eV of the edge, that vertical distance falls to about 0.18 eV.", "Holes, whose edge lies at the zone-boundary point k = (0, 1, 0): 8.45 mₑ at 7° from c, 53 along b and 61 at 7° from the normal to the bc plane, with a harmonic mean of 19.5. Their density-of-states mass, with all bands and valleys, is 10.2 mₑ. At the edge's own wavevector, the next band lies 0.17 eV lower. Among the states within 0.1 eV of the edge, that vertical distance falls to zero."], "on_the_method": {"known_error": "We have no test on crystals of molecules or on bands as narrow as its electrons' and holes', whose masses depend strongly on the functional, and whose real carriers often hop as small polarons."}}, "run_times": {"this_property": ["r²SCAN+rVV10 single point with band energies, 5 runs (56 atoms, 30 k-points): from 11 s (bands at 1 k-point) to 96 s (bands at 320 k-points) on 16 vCPUs (AMD EPYC), summing to 3.9 min.", "BoltzTraP2, band interpolation and Boltzmann transport (56 atoms, 6 bands, 289 irreducible k-points): 3 s on 4 vCPUs (Intel Xeon).", "Together these used 62 vCPU-minutes."]}}